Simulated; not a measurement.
{"formula": "Zn2SnSiP4", "space_group": "I-4", "property": "point defect", "of": {"defect": "Li on Zn's site", "site": ["Zn", "2c", 0, 0.5, 0.25]}, "method": {"name": "DD-RSH-CAM supercell at one k-point, with the atoms held where r²SCAN left them after a search in PBEsol, and corrected for its size", "program": "VASP 6.6.1, with our DFT code for the band gap and the permittivities, and pydefect 0.10.1 for the correction", "known_error": "Four deep acceptors' levels were 0.4 to 1.2 eV deeper than measured."}, "notes": ["Only the nearest neighbours are listed, so longer bonds may be left out.", "A shallow level's depth isn't the hybrid's own, since the model takes its mass and permittivity from the study in r²SCAN.", "The remaining notes are on the crystal's structure and ground state.", "The gap in r²SCAN is typically 20 to 30% too narrow, by our tests."], "caution": "Some of these results are doubtful; see the notes after them.", "values": {"host_band_gap_eV": 2.03, "stable_charges": [0, -1], "transition_levels": [{"charges": "0/-1", "above_valence_band_eV": 0.04, "below_conduction_band_eV": 1.99, "kind": "shallow acceptor"}]}, "structure": {"cell": {"a": 5.512, "c": 10.9}, "sites": [["Zn", "2a", 0, 0, 0], ["Zn", "2c", 0, 0.5, 0.25], ["Sn", "2b", 0, 0, 0.5], ["Si", "2d", 0, 0.5, 0.75], ["P", "8g", 0.2284, 0.2482, 0.8667]], "relaxed_in": "r²SCAN", "starting_structure": "a calculated one from the Open Quantum Materials Database"}, "ground_state": {"method": "r²SCAN", "program": "our DFT code", "energy_above_hull_meV_per_atom": 9, "magnetic_order": "none"}, "notes_on_the_results": {"notes": ["Charges from +1 to −1 were calculated, in a supercell of 48 atoms whose images lie 10.3 Å apart. There, at one mean-value k-point, away from Γ, VASP relaxed nine defect structures with PBEsol, and then, with r²SCAN, the best at each charge that the defect held. A relaxation stops, often at its first step in the second functional, once it is predicted to gain under 4 meV more in the first or 8 meV in the second, and that gain is counted. One that runs out of steps may have up to 50 meV left. The size correction (after Kumagai and Oba) uses a static permittivity of 12.1. Of two sites it is on the one that is lowest at a charge of −1, by 0.17 eV in PBEsol. Its other charges were started only there, and on another site its levels may differ.", "VASP then ran DD-RSH-CAM on two of the defect's structures and on the perfect cell, with the atoms held. Those are the states that were stable in r²SCAN or might become so, and the hybrid hasn't tested any other charge. The valence-band top is the perfect cell's highest level, moved by r²SCAN's step from its k-point to the true top, and the gap of 2.0 eV is DD-RSH-CAM's by our DFT code. These values leave out spin–orbit coupling, which narrows the ground state's gap by 0.02 eV. DD-RSH-CAM's share of exact exchange falls from 100% at short range to 10% at long range, which is the inverse of the crystal's electronic permittivity, and is half way between at 0.4 Å.", "As the Fermi level rises through the gap, the defect's charge goes from 0 to −1. (0/−1) is shallow: no deeper state of its hole was found, and a hydrogen-like model with a calculated band mass of 0.44 free-electron masses binds it by roughly 0.041 eV. No positive state was found to be stable in the gap.", "Counting from the valence-band top, the study from r²SCAN's energies, in HSE06's gap of 1.9 eV, has (0/−1) shallow, about 0.041 eV from the valence-band top by a hydrogen-like model.", "At a charge of −1, it has 4 P at 2.42 Å, where Zn had 4 P at 2.39 Å.", "In DD-RSH-CAM some of the charge is in a band at a charge of 0, so that state is left out.", "These further numbers aren't settled. A state at a charge of 0 isn't counted, since some of the charge is in a band. If it is counted, then by DD-RSH-CAM's own states, at 0 and −1, (0/−1) lies 0.20 eV above the valence-band top. The energy of so spread a hole depends on the cell. At its one k-point, the perfect crystal's highest filled level lies 0.16 eV below the valence-band top, and the hole gains up to 0.19 eV by exchange with itself."]}, "run_times": {"this_property": ["Our DFT code, r²SCAN DFPT permittivity and Born charges with their ground state (8 atoms, 5×5×5 k-mesh, further k-points of its own for the field's response): 38 s on 4 vCPUs (AMD EPYC 9R45).", "Our DFT code, RPA@r²SCAN dielectric matrix at one q-point with its ground state (8 atoms, 4 k-points, 691 empty bands, 150 eV screening cutoff): 9 s on 16 vCPUs (AMD EPYC).", "Our DFT code, DD-RSH-CAM single point (8 atoms, 5×5×5 k-mesh): 33 s on 16 vCPUs (AMD EPYC).", "Our DFT code, DD-RSH-CAM's screened stand-in single point with band energies (8 atoms, 5×5×5 k-mesh, bands at 6 k-points): 66 s on 16 vCPUs (AMD EPYC).", "Our DFT code, r²SCAN single point (8 atoms, 4×4×4 k-mesh): 6 s on 4 vCPUs (Intel Xeon 6975P-C).", "Our DFT code, HSE06 single point with band energies (8 atoms, 5×5×5 k-mesh, bands at 6 k-points): 51 s on 16 vCPUs (AMD EPYC).", "Our DFT code, r²SCAN single point with band energies (8 atoms, 128 k-points, bands at 4 k-points): 5 s on 4 vCPUs (Intel Xeon 6975P-C).", "Our DFT code, r²SCAN DFPT Γ-point phonons, permittivity and Born charges with their ground state (8 atoms, 5×5×5 k-mesh, further k-points of its own for the field's response): 18 s on 16 vCPUs (AMD EPYC).", "pydefect, finite-size charge corrections, 9 runs: 2 to 3 s each on 4 vCPUs (AMD EPYC), summing to 24 s.", "Its runs, timed or not, include those on the perfect crystal, and the semilocal search for the defect's structures."]}}